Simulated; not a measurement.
{"formula": "NaPrTe2", "space_group": "Fd-3m", "property": "point defect", "of": {"defect": "F on Te's site"}, "method": {"name": "HSE06 supercell at one k-point, with the atoms held where r²SCAN+rVV10 left them after a search in PBEsol, and corrected for its size", "program": "VASP 6.6.1, with our DFT code for the band gap and the permittivities, and pydefect 0.10.1 for the correction"}, "notes": ["Charges from +1 to −1 were calculated, in a supercell of 64 atoms whose images lie 12.9 Å apart. There, at one mean-value k-point, away from Γ, VASP relaxed ten defect structures with PBEsol, and then, with r²SCAN+rVV10, the best at each charge that the defect held. A relaxation stops, often at its first step in the second functional, once it is predicted to gain under 4 meV more in the first or 8 meV in the second, and that gain is counted. One that runs out of steps may have up to 50 meV left. The size correction (after Kumagai and Oba) uses a static permittivity of 15.7.", "Only the nearest neighbours are listed, so longer bonds may be left out.", "A shallow level's depth isn't the hybrid's own, since the model takes its mass and permittivity from the study in r²SCAN.", "The remaining notes are on the crystal's structure and ground state.", "Pr is calculated as trivalent, with its 4f electrons held in the core, so their moment and levels are left out. Its PAW file is pslibrary's, regenerated with an added f projector that was set by agreement with VASP.", "The gap in r²SCAN+rVV10 is typically 20 to 30% too narrow, by our tests.", "With spin–orbit coupling a gap in r²SCAN+rVV10 is usually too narrow, so it needn't be nearer the real one than the gap without.", "The ground state's values with spin–orbit coupling are our DFT code's without it, plus the changes that VASP finds in r²SCAN, since our DFT code can't add it with our PAW files that hold 4f electrons in the core."], "caution": "Some of these results are doubtful; see the notes after them.", "values": {"host_band_gap_eV": 1.62, "stable_charges": [1, 0], "transition_levels": [{"charges": "+1/0", "above_valence_band_eV": 1.6, "below_conduction_band_eV": 0.02, "kind": "shallow donor"}]}, "structure": {"origin_choice": 2, "cell": {"a": 12.869}, "sites": [["Na", "16c", 0, 0, 0], ["Pr", "16d", 0.5, 0.5, 0.5], ["Te", "32e", 0.2516, 0.2516, 0.2516]], "relaxed_in": "r²SCAN+rVV10", "starting_structure": "a measured one from the Crystallography Open Database"}, "ground_state": {"method": "r²SCAN+rVV10", "program": "our DFT code", "energy_above_hull_meV_per_atom": 0, "magnetic_order_without_4f_moments": "none"}, "notes_on_the_results": {"notes": ["VASP then ran HSE06 on two of the defect's structures and on the perfect cell, with the atoms held. Those are the states that were stable in r²SCAN or might become so, and the hybrid hasn't tested any other charge. The valence-band top is the perfect cell's highest level, moved by r²SCAN's step from its k-point to the true top, and the gap of 1.6 eV is HSE06's by our DFT code. These values leave out spin–orbit coupling, which narrows the ground state's gap by 0.29 eV. The 4f electrons of Pr are held in the core, so any band edge, level or trapping that they would bring is left out.", "As the Fermi level rises through the gap, the defect's charge goes from +1 to 0. (+1/0) is shallow: no deeper state of its electron was found, and a hydrogen-like model with a calculated band mass of 0.42 free-electron masses binds it by roughly 0.023 eV. No negative state was found to be stable in the gap.", "Counting from the valence-band top, the study from r²SCAN+rVV10's energies, in the same gap, has (+1/0) shallow, about 0.023 eV from the conduction-band bottom by a hydrogen-like model.", "At a charge of +1, it has 3 Pr at 2.55 to 2.59 Å, where Te had 3 Pr at 3.20 Å and 3 Na at 3.24 Å (of which 3 Na are now 4.33 Å away), and lies 1.1 Å off the site.", "In HSE06 some of the charge is in a band at a charge of 0, so that state is left out.", "At a charge of −1 the extra electrons spread widely from each of the search's usual starting structures that settled in PBEsol, whose conduction band lies too low. So four distorted starting structures were relaxed again at a k-point where that band lies 0.38 eV higher. None gave a settled structure with those electrons localised in the gap. A DX centre isn't ruled out.", "These further numbers aren't settled. A state at a charge of 0 isn't counted, since some of the charge is in a band. If it is counted, then by HSE06's own states, at +1 and 0, (+1/0) lies 0.18 eV inside the conduction band. The energy of so spread an electron depends on the cell. At its one k-point, the perfect crystal's lowest empty level lies 0.31 eV above the conduction-band bottom, and the electron gains up to 0.06 eV by exchange with itself.", "The remaining notes are on the crystal's structure and ground state.", "The ground state's band edges weren't searched for again with spin–orbit coupling, so its gap with that may be too wide."], "on_the_method": {"known_error": "Twenty donors' levels were 0.13 eV from measured ones on average, but the eight deeper than 0.1 eV were 0.3 off and the worst 1.2."}}, "run_times": {"this_property": ["Our DFT code, r²SCAN single point, 2 runs (16 atoms): 5 s (16 k-points) and 10 s (4×4×4 k-mesh) on 4 vCPUs.", "Our DFT code, r²SCAN single point with band energies, 3 runs (16 atoms): from 9 s (16 k-points, bands at 2 k-points) to 35 s (16 k-points, bands at 22 k-points) on 4 vCPUs (Intel Xeon), summing to 59 s.", "Our DFT code, HSE06 single point (16 atoms, 3×3×3 k-mesh): 66 s on 16 vCPUs (Intel Xeon).", "Our DFT code, r²SCAN DFPT Γ-point phonons, permittivity and Born charges with their ground state (16 atoms, 4×4×4 k-mesh, 6×6×6 k-mesh for the field's response in a reduced basis): 2.1 min on one H100 GPU.", "pydefect, finite-size charge corrections, 10 runs: 2 s each on 4 vCPUs, summing to 20 s.", "Its runs, timed or not, include those on the perfect crystal, and the semilocal search for the defect's structures."]}}